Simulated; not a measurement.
{"subject": "a clean grain boundary", "material": "Ir (fcc)", "boundary": "Σ11 (113)[1-10] symmetric tilt boundary", "method": "Plane-wave PAW DFT in our DFT code, at 0 K, without vibrations or spin–orbit coupling. The cell is a periodic bicrystal of 22 atoms, with two equivalent boundaries about 13 Å apart. r²SCAN relaxed its atoms (to 0.01 eV/Å, from a shaken start in place of the program's test for saddles) and its third vector, with the other two held at r²SCAN's bulk lattice. The boundary's energy is the bicrystal's excess over the perfect crystal, on the same k-points in the plane. The work of separation is the energy to part one boundary into two faces in the same repeat, so it has no plastic work and no larger reconstruction. The faces are as the cut leaves them, and may keep part of the boundary. r²SCAN relaxed the faces on a coarser mesh, and their energy is on the bicrystal's. The values in PBEsol and RPBE are single points on r²SCAN's structures, scaled evenly to each method's own bulk volume. The bicrystal's mesh has 256 k-points, a Gaussian smearing of 0.15 eV is extrapolated to none, and the smooth cutoff's middle is 570 eV in r²SCAN, 450 eV in PBEsol and 450 eV in RPBE. The search for lower electronic states was on for these energies.", "search": "Potentials only proposed the structures. 2,755 trials, many with annealing, varied the grains' slide and the boundary's number of atoms, in repeats of up to 8 coincidence cells. Most ran on the learned potential NEP89, and the learned potential PET-MAD ranked the best. The first two searches, which were independent, ended on the same energy. No other form came close on the potential, and r²SCAN relaxed this one. The cut is the weakest that the potential found among 9 flat and wavy ones, with the two weakest compared in r²SCAN.", "lab_check": "This sort missed its lab check, of clean boundaries in metals. The median of three of our higher-energy boundaries stood for a polycrystal. The energies were measured hot, and ours are at 0 K. Works of separation are unchecked.", "our_tests": "These are of samples from all our crystals. Of 62 boundaries searched again, about three times as long and from other seeds, 4 fell by 3 to 5% in energy and no other by over 1%. In 30, grains 1.7 times as thick changed the energy by 1.3% on average (at most 6.5%), and the excess volume by 0.03 Å (10% of its mean). Relaxing 13 again, with no symmetry and the program's own tolerances and test for saddles, left 12 within 0.5%, while one grain of the other transformed. On six, VASP's r²SCAN was within 3% of our DFT code's in the work of separation, and in the energy within 4%, or 0.003 J/m² for a twin of 0.02.", "geometry": {"relation": "The upper grain is the lower one turned by 180° about the boundary's normal.", "disorientation_deg": 50.5, "lower_grain's_directions": {"x": "[1-10]", "y": "[33-2]"}, "r²SCAN_lattice_constants_A": [3.845, 3.845, 3.845], "in_series": ["symmetric tilt about [1-10], at 50.5° (the tilt angle, which is 0° on (001))", "symmetric tilt about [11-2], at 63.0° (the tilt angle, which is 0° on (1-10))", "the misorientation of the (113) twin, on other planes through [1-10], at 0.0° (the plane's inclination to (113))"]}, "boundary_energy_J_m2": {"r²SCAN": 0.604, "PBEsol": 0.658, "RPBE": 0.558}, "work_of_separation_J_m2": {"r²SCAN": 5.66, "PBEsol": 6.02, "RPBE": 4.7}, "agreement": "The methods agree on the sign of the boundary's energy, and span 17% of r²SCAN's value. The methods agree on the sign of the work of separation, and span 23% of r²SCAN's value.", "r²SCAN_form": {"about": "A bond joins atoms within 3.28 Å. An atom is disturbed if its nearest shells, of twelve or more atoms, lie, as a root mean square, over a tenth of the shortest bond from their places in either grain. A hole's radius is the distance from its middle to the nearest nucleus. Counts are for one boundary.", "excess_volume_A3_per_A2": 0.13, "repeat_in_coincidence_cells": 1, "repeat's_area_A2": 12.3, "the_boundary's_plane_is": "a mirror", "disturbed_atoms_per_nm2": 24.5, "net_bonds_missing_per_nm2": 8.2, "bonds_cut_in_separation_per_nm2": 48.9, "shortest_distances_A": {"bicrystal": {"Ir–Ir": 2.58}, "bulk": {"Ir–Ir": 2.72}}, "roomiest_hole's_radius_A": {"bicrystal": 2.08, "bulk": 1.92}}, "r²SCAN_sites": {"about": "The 2 most disturbed of the boundary's unlike sites, and then the bulk's.", "columns": ["element", "height_over_the_boundary_A", "in_each_repeat", "bonds", "shortest_bond_A", "mean_bond_A", "voronoi_volume_A3", "bader_charge_e"], "rows": [["Ir", 0.0, 1, 12, 2.72, 2.75, 15.0, -0.02], ["Ir", 1.29, 2, 11, 2.58, 2.7, 14.6, 0.01], ["Ir", "bulk", null, 12, 2.72, 2.72, 14.2, 0.0]]}, "r²SCAN_structure": {"about": "The relaxed bicrystal, in Cartesian Å. One boundary lies at z = 12.88, and the other at about 0.", "cell": [[2.719, 0.0, 0.0], [1.359, 4.509, 0.0], [0.0, 0.0, 25.764]], "atoms": ["Ir 0.68 2.23 0.00", "Ir 2.04 0.20 1.29", "Ir 2.04 2.67 2.34", "Ir 0.68 0.62 3.56", "Ir 3.40 3.07 4.70", "Ir 2.04 1.02 5.86", "Ir 2.04 3.48 7.02", "Ir 0.68 1.44 8.19", "Ir 3.40 3.89 9.33", "Ir 2.04 1.84 10.54", "Ir 2.04 4.31 11.59", "Ir 3.40 2.28 12.88", "Ir 2.04 4.31 14.17", "Ir 2.04 1.84 15.22", "Ir 3.40 3.89 16.44", "Ir 0.68 1.44 17.58", "Ir 2.04 3.48 18.75", "Ir 2.04 1.02 19.90", "Ir 3.40 3.07 21.07", "Ir 0.68 0.62 22.21", "Ir 2.04 2.67 23.42", "Ir 2.04 0.20 24.47"]}, "run_times": ["search for the boundary's low forms, on the learned potential NEP89 (in LAMMPS) and the learned potential PET-MAD, 2 runs: 451 to 519 s each on 16 vCPUs (AMD EPYC, Intel Xeon).", "r²SCAN relaxation of the bulk, in our DFT code (1 atoms): 14 s on 16 vCPUs (AMD EPYC).", "r²SCAN relaxation of one form of the boundary, with single points of it and of the perfect crystal, in our DFT code (22 atoms): 97 s on 8 vCPUs (AMD EPYC).", "search for the boundary's lowest vacancy and self-interstitial, on the search's potentials (154 atoms): 101 s on 16 vCPUs (Intel Xeon).", "r²SCAN relaxation of the boundary's supercell, in our DFT code, 2 runs (154 atoms): 54 to 151 s each on 16 vCPUs (AMD EPYC).", "search for the weakest cut, on the learned potential PET-MAD (22 atoms): 26 s on 16 vCPUs (AMD EPYC).", "r²SCAN relaxation and single point of the cleaved cell, in our DFT code, 2 runs (22 atoms): 363 to 393 s each on 8 vCPUs (AMD EPYC).", "r²SCAN single points of the bicrystal and the perfect crystal, in our DFT code (22 atoms): 558 s on 8 vCPUs (AMD EPYC).", "PBEsol relaxation of the bulk, in our DFT code (1 atoms): 16 s on 16 vCPUs (AMD EPYC).", "PBEsol single points of the bicrystal and the perfect crystal, in our DFT code (22 atoms): 84 s on 8 vCPUs (AMD EPYC).", "PBEsol single point of the cleaved cell, in our DFT code (22 atoms): 124 s on 8 vCPUs (AMD EPYC).", "RPBE relaxation of the bulk, in our DFT code (1 atoms): 12 s on 16 vCPUs (AMD EPYC).", "RPBE single points of the bicrystal and the perfect crystal, in our DFT code (22 atoms): 87 s on 8 vCPUs (AMD EPYC).", "RPBE single point of the cleaved cell, in our DFT code (22 atoms): 135 s on 8 vCPUs (AMD EPYC)."]}